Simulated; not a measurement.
{"formula": "RbMnTc2O8", "space_group": "P-3", "property": "orbital make-up of the electronic states", "method": {"name": "r²SCAN, with Löwdin's projections of the states", "program": "our DFT code", "known_error": "In our tests on 61 crystals, our DFT code and VASP agreed within 0.05 eV on a centre and 1 point on a share nine times in ten, but another choice of orbitals often changes a share by 10 to 60% of itself, and typically moves a centre by 0.1 eV, or by 0.3 for an early metal's d and 0.7 for a metal's p."}, "notes": ["Our DFT code projects the states on free atoms' orbitals, made orthogonal by Löwdin's method, and our own script averages over energy, so counts and shares are approximate.", "A shell's centre is the mean energy of the middle 80% of its filled states, over all its element's atoms, and its marks are the means around their 10% and 90% points. Its count includes its share of the bonds, so a formally empty shell has one too.", "What a shell has below the lowest energy that is counted, as in the 2s bands of N, O and F, is left out, so its count can be short.", "Energies are from the Fermi level, and states are counted down to −12 eV, or −17 for Rb 4p. A shell may have gaps between its marks, so its centre is a mean and needn't be a level. Weight in a distant band can pull a mark far out, and the centre too.", "Densities of states are of both spins, and are converged to about 5%, except beside narrow peaks and in dips. Those at the Fermi level are averaged over about 0.1 eV, so beside a steep edge they take in its tail.", "The empty d shell of Rb isn't projected on, though those of Ca, Sr and Ba are. So the other atoms' figures take in part of that weight, and can read up to about a fifth higher than they would beside one of those three.", "The rest of the states lies in shells that aren't named, such as most elements' outer s, or in no orbital, as between the atoms. Most metals' empty p shells aren't projected on, so their neighbours' counts and shares take in part of that weight.", "These states are calculated without spin–orbit coupling, which would split Rb 4p.", "The remaining notes are on the crystal's structure and ground state.", "Without a U, r²SCAN can turn an insulating oxide or halide with moments into a metal.", "r²SCAN can give a metal moments that are too large, or that the real one lacks, and can choose the wrong order."], "caution": "The crystal's structure or ground state is in some doubt; see the notes after the results.", "values": {"filled_shells": {"Rb 4p": {"electrons_per_atom": 6.0, "centre_eV": -11.4, "lower_mark_eV": -11.4, "upper_mark_eV": -11.3}, "Mn 3d": {"electrons_per_atom": 5.1, "centre_eV": -2.91, "lower_mark_eV": -6.5, "upper_mark_eV": -1.1}, "Tc 4d": {"electrons_per_atom": 4.4, "centre_eV": -7.26, "lower_mark_eV": -8.1, "upper_mark_eV": -3.6}, "O 2p": {"electrons_per_atom": 4.8, "centre_eV": -5.36, "lower_mark_eV": -7.8, "upper_mark_eV": -3.7}}, "states_at_the_fermi_level_per_eV_per_atom": 0.46, "mean_states_per_eV_per_atom_in_ranges_from_the_fermi_level": {"−1.5 to 0 eV": 0.17, "−0.3 to 0 eV": 0.27, "0 to 0.3 eV": 0.51, "0 to 1.5 eV": 0.39}, "shares_at_the_fermi_level_percent": {"Tc 4d": 49, "O 2p": 40, "Mn 3d": 8, "the rest": 3}, "states_at_the_fermi_level_per_eV_per_atom_of_its_element": {"Mn 3d": 0.42, "Tc 4d": 1.35, "O 2p": 0.28}}, "structure": {"cell": {"a": 5.574, "c": 7.65}, "sites": [["Rb", "1a", 0, 0, 0], ["Mn", "1b", 0, 0, 0.5], ["Tc", "2d", "1/3", "2/3", 0.265], ["O", "2d", "1/3", "2/3", 0.0402], ["O", "6g", 0.0945, 0.3338, 0.3385]], "relaxed_in": "r²SCAN", "starting_structure": "a calculated one from the Alexandria database"}, "ground_state": {"method": "r²SCAN", "program": "our DFT code", "energy_above_hull_meV_per_atom": 108, "magnetic_order": "ferromagnetic"}, "notes_on_the_results": {"notes": ["Within 1.5 eV of the Fermi level the density of states, per eV and atom and averaged over about 0.1 eV, is highest (0.86) at +0.70 eV. It stays above half of that from +0.53 to +0.93 eV. Unaveraged, it is under 0.002, as in a gap or a very light band, from about −0.97 to −0.22 eV.", "The remaining notes are on the crystal's structure and ground state.", "The Mn ions lie on a symmetry axis and, by a rough count from the net moment, may have their d level partly filled. Uniform strains that split it led to no clearly lower state, but no run started from a Jahn–Teller distortion that alternates from ion to ion. So r²SCAN could have missed a gap that needs such a distortion, or an order of the orbitals or charges.", "The ground state's Fermi level lies about 0.2 eV above a gap of about 0.8 eV, with 1 electron between them for every 12 atoms."]}, "run_times": {"this_property": ["Our DFT code, r²SCAN single point with density of states (12 atoms, 320 k-points, 1,764-point k-mesh for the density of states, spin-polarised): 48 s on 16 vCPUs (AMD EPYC)."]}}